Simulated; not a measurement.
{"formula": "CsRbWF6", "space_group": "P-31c", "property": "effective masses", "method": {"name": "r²SCAN+U without spin–orbit coupling or phonons, as the bare bands' conductivity masses, averaged over each edge's carriers at 300 K", "program": "The DFT code and BoltzTraP2 26.3.1"}, "notes": ["A carrier's mass is the harmonic mean over directions.", "The distance to the next band is the least at one k-point, among the states within 0.1 eV of the edge.", "A density-of-states mass is that of one band with both spins which would hold as many carriers.", "Spin–orbit coupling on its heavy atoms can change the masses markedly.", "The moments are held in their order, which a real crystal may have lost at 300 K. Another order, even of nearly the same energy, can halve or double a heavy mass.", "Values are capped at 50 mₑ. A heavier mass is only rough, and the interpolation's noise can make it far too light.", "These masses can depend strongly on the U, and with the same U two codes differed by a quarter in one of our tests. Real carriers in such a crystal may hop as small polarons, which are left out.", "The remaining notes are on the crystal's structure and ground state.", "The gap in r²SCAN+U may be too narrow, but a U on Mo or W can also open a gap in a crystal that is really a metal.", "The magnetic orders were compared without spin–orbit coupling, which is strong on W, and can change which is lowest.", "r²SCAN+U can choose the wrong magnetic order, or give one to a crystal that really has none."], "caution": "Some of these results are doubtful; see the notes after them.", "structure": {"cell": {"a": 6.647, "c": 10.834}, "sites": [["Cs", "2b", 0, 0, 0], ["Rb", "2c", "1/3", "2/3", 0.25], ["W", "2d", "2/3", "1/3", 0.25], ["F", "12i", 0.0893, 0.4239, 0.6441]], "relaxed_in": "r²SCAN+U (U = 3 eV on W)", "starting_structure": "a calculated one from the Alexandria database"}, "values": {"electron_mass_mₑ": 44, "electron_masses_by_direction_mₑ": {"in the ab plane": "over 50", "along c": 35}, "electron_density_of_states_mass_mₑ": 9.6, "effective_density_of_conduction_states_at_300_K_per_cm3": 7.4e+20, "conduction_bottom_at": "Γ", "distance_to_the_next_conduction_band_of_its_spin_eV": 0.0, "distance_to_the_conduction_bottom_of_the_other_spin_eV": 0.93, "hole_mass_mₑ": "over 50", "hole_masses_by_direction_mₑ": {"in the ab plane": "over 50", "along c": "over 50"}, "hole_density_of_states_mass_mₑ": 20, "effective_density_of_valence_states_at_300_K_per_cm3": 2.3e+21, "valence_top_at": "Γ", "distance_to_the_next_valence_band_of_its_spin_eV": 0.0, "distance_to_the_valence_top_of_the_other_spin_eV": "over 3"}, "ground_state": {"method": "r²SCAN+U", "program": "dft", "energy_above_hull_meV_per_atom": 52, "magnetic_order": "ferromagnetic", "kind_of_order_is_decided_in_this_method": false}, "notes_on_the_results": {"notes": ["Electrons, whose edge lies at Γ: 52 mₑ in the ab plane and 34.7 along c, with a harmonic mean of 44.4. Their density-of-states mass, that of one band with both spins which would hold as many carriers as all their valleys do, is 9.55 mₑ. At the edge's own wavevector, the next band of its spin lies 0.07 eV higher. Among the states within 0.1 eV of the edge, that vertical distance falls to zero. The other spin's edge lies about 0.93 eV higher.", "Holes, whose edge lies at Γ: 84 mₑ in the ab plane and 81 along c, with a harmonic mean of 83. Their density-of-states mass, that of one band with both spins which would hold as many carriers as all their valleys do, is 20.0 mₑ. Two bands of one spin meet at the edge, to within 5 meV. The other spin's edge lies about 3.79 eV lower.", "The interpolation failed our checks on a uniform k-mesh of 196 points, so these masses are from one of 384, with any finer points near the band edges.", "The remaining notes are on the crystal's structure and ground state.", "The magnetic order is undecided, since the lowest states are too close to rank with confidence.", "The gap depends on the order: in r²SCAN+U and on the same k-points, another state, with opposed spins and no net moment, has a gap that is 0.06 eV wider."], "on_the_method": {"known_error": "We have no test on magnets or on bands as narrow as its electrons' and holes', whose masses depend strongly on the functional and the U, and whose real carriers often hop as small polarons."}}, "run_times": {"this_property": ["r²SCAN+U single point with band energies, 9 runs (18 atoms, 144 k-points, spin-polarised): from 18 s (bands at 3 k-points) to 92 s (bands at 320 k-points) on 16 vCPUs, summing to 5.7 min.", "BoltzTraP2, band interpolation and Boltzmann transport, 2 runs (18 atoms, 6 bands): 2 s (40 irreducible k-points) and 3 s (104 irreducible k-points) on 4 vCPUs (AMD EPYC).", "Together these used 91 vCPU-minutes."]}}